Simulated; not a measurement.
{"formula": "Ag7Zr6F31", "space_group": "R-3", "property": "band gap under pressure", "method": {"name": "r²SCAN, from cells of slightly less and more volume with the shape and atoms relaxed, at 0 K", "program": "dft", "known_error": "In our tests of r²SCAN on nine mostly stiff crystals without moments, the gap's dE/d ln V was on average 1.0 eV from the measured one and its dE/dP 7 meV per GPa, though a soft crystal's error per GPa can be many times that."}, "notes": ["The remaining notes are on the crystal's structure and ground state.", "r²SCAN puts Cu's and Ag's filled d levels too high, so such a compound's gap is typically 1 to 2 eV too narrow, and can close."], "caution": "Some of these results are doubtful; see the notes after them.", "values": {"gap_slope_with_pressure_meV_per_GPa": -5.6, "gap_slope_with_log_volume_eV": 0.5, "least_direct_gap_slope_with_log_volume_eV": 0.53, "hydrostatic_bulk_modulus_GPa": 88.1}, "structure": {"cell": {"a": 13.959, "c": 9.751}, "sites": [["Ag", "3a", 0, 0, 0], ["Ag", "18f", 0.0287, 0.4453, 0.6568], ["Zr", "18f", 0.0541, 0.8661, 0.3292], ["F", "3b", 0, 0, 0.5], ["F", "18f", 0.0229, 0.4475, 0.9261], ["F", "18f", 0.0363, 0.9108, 0.7174], ["F", "18f", 0.0413, 0.429, 0.4032], ["F", "18f", 0.048, 0.2104, 0.4976], ["F", "18f", 0.0547, 0.8752, 0.1175]], "relaxed_in": "r²SCAN", "starting_structure": "a measured one from the Crystallography Open Database"}, "ground_state": {"method": "r²SCAN", "program": "dft", "energy_above_hull_meV_per_atom": 0, "band_gap_eV": 3.28, "magnetic_order": "none"}, "notes_on_the_results": {"notes": ["With 2% less and more volume (steps of 0.02 in ln V), and the shape and atoms relaxed, the pressure changes by +1.85 and −1.67 GPa, which is a bulk modulus of 88.1 GPa. Each 1% of volume changes a by 0.26% and c by 0.48%.", "The r²SCAN gap changes by −14 meV when squeezed and by +6 meV when stretched, so dE/d ln V is 0.50 eV and dE/dP is −5.6 meV per GPa. The two sides differ, so that slope is rough.", "The least direct gap changes by −14 meV when squeezed and by +7 meV when stretched, so its dE/d ln V is 0.53 eV and its dE/dP is −6.1 meV per GPa. The two sides differ, so that slope is rough.", "A slope of under 1 eV in the volume is within the method's error, so even its sign is unsure."]}, "run_times": {"this_property": ["r²SCAN relaxation in a fixed cell, 5 runs (44 atoms, 80 k-points): from 20 s (1 step) to 44 s (5 steps) on 16 vCPUs (AMD EPYC), summing to 2.6 min.", "r²SCAN single point with band energies, 3 runs (44 atoms, 3×3×3 k-mesh): from 15 s (bands at 29 k-points) to 22 s (bands at 28 k-points) on 16 vCPUs (AMD EPYC), summing to 55 s.", "Together these used 57 vCPU-minutes."]}}